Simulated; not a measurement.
{"formula": "Nb3In", "space_group": "Pm-3n", "property": "orbital make-up of the electronic states", "method": {"name": "r²SCAN, with Löwdin's projections of the states", "program": "our DFT code", "known_error": "In our tests on 61 crystals, our DFT code and VASP agreed within 0.05 eV on a centre and 1 point on a share nine times in ten, but another choice of orbitals often changes a share by 10 to 60% of itself, and typically moves a centre by 0.1 eV, or by 0.3 for an early metal's d and 0.7 for a metal's p."}, "notes": ["Our DFT code projects the states on free atoms' orbitals, made orthogonal by Löwdin's method, and our own script averages over energy, so counts and shares are approximate.", "A shell's centre is the mean energy of the middle 80% of its filled states, over all its element's atoms, and its marks are the means around their 10% and 90% points. Its count includes its share of the bonds, so a formally empty shell has one too.", "Energies are from the Fermi level, and states are counted down to −17 eV. A shell may have gaps between its marks, so its centre is a mean and needn't be a level. Weight in a distant band can pull a mark far out, and the centre too.", "Densities of states are of both spins, and are converged to about 5%, except beside narrow peaks and in dips. Those at the Fermi level are averaged over about 0.1 eV, so beside a steep edge they take in its tail.", "The rest of the states lies in shells that aren't named, such as most elements' outer s, or in no orbital, as between the atoms. Most metals' empty p shells aren't projected on, so their neighbours' counts and shares take in part of that weight.", "These states are calculated without spin–orbit coupling, which would split In 5p.", "The remaining notes are on the crystal's structure and ground state.", "A real form can lie above another if it is made at high pressure or temperature. DFT can also misrank two forms, as r²SCAN puts rutile above anatase, and hcp Co above bcc."], "structure": {"cell": {"a": 5.306}, "sites": [["Nb", "6c", 0.25, 0, 0.5], ["In", "2a", 0, 0, 0]], "relaxed_in": "r²SCAN", "starting_structure": "a measured one from the Crystallography Open Database"}, "values": {"filled_shells": {"Nb 4d": {"electrons_per_atom": 4.3, "centre_eV": -1.75, "lower_mark_eV": -3.9, "upper_mark_eV": -0.3}, "In 5s": {"electrons_per_atom": 1.0, "centre_eV": -6.51, "lower_mark_eV": -7.4, "upper_mark_eV": -3.7}, "In 5p": {"electrons_per_atom": 2.3, "centre_eV": -2.61, "lower_mark_eV": -4.2, "upper_mark_eV": -0.8}}, "states_at_the_fermi_level_per_eV_per_atom": 1.62, "mean_states_per_eV_per_atom_in_ranges_from_the_fermi_level": {"−1.5 to 0 eV": 0.97, "−0.3 to 0 eV": 1.2, "0 to 0.3 eV": 1.48, "0 to 1.5 eV": 0.62}, "shares_at_the_fermi_level_percent": {"Nb 4d": 84, "In 5p": 8, "In 5s": 1, "the rest": 8}, "states_at_the_fermi_level_per_eV_per_atom_of_its_element": {"Nb 4d": 1.81, "In 5s": 0.043, "In 5p": 0.49}}, "ground_state": {"method": "r²SCAN", "program": "our DFT code", "energy_above_hull_meV_per_atom": 33, "magnetic_order": "none"}, "notes_on_the_results": {"notes": ["Within 1.5 eV of the Fermi level the density of states, per eV and atom and averaged over about 0.1 eV, is highest (1.77) at +0.05 eV. It stays above half of that from −0.58 to +0.28 eV. Within 1.5 eV of the Fermi level it is lowest (0.26) at −0.80 eV.", "The remaining notes are on the crystal's structure and ground state.", "The crystal lies 33 meV per atom above another structure of this formula, one from Alexandria in space group P4/mmm."]}, "run_times": {"this_property": ["Our DFT code, r²SCAN single point with density of states (8 atoms, 7×7×7 k-mesh, 13×13×13 k-mesh for the density of states): 10 s on 4 vCPUs (AMD EPYC)."]}}